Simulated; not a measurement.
{"film": "amorphous In–Zn oxide (In:Zn = 1:2)", "defect": "one added H", "method": "Plane-wave PAW DFT in VASP 6.6.1, with the potentials In_d, Ga_d_GW, Zn, O and H, at 450 eV, in a periodic amorphous cell of about 72 metal atoms, made self-consistent at the one k-point (¼, ¼, ¼). Each run begins with a rough one in PBEsol, which in a charged cell gives a BRMIX warning, as it starts from neutral atoms. Every run is a single point at a structure that r²SCAN relaxed in our DFT code, in a cell that a learned potential had quenched. A defect's structure is a minimum from a search about one site. It needn't be the lowest there, nor its charge the stable one. The cell has one defect for about 100 O, and a uniform background cancels any charge. Its O are matched to the perfect film's by the least movement, which also names any vacant site, and a distance from the defect is from the nearest of that site and its H. r²SCAN and LAK are meta-GGAs, and HSE06 is a screened hybrid. A quadrupole coupling, as NMR sees it, is C_Q = eQV_zz/h, where V_zz is the largest principal value in size of the electric field gradient at the nucleus, with the atoms at rest and no spin. η is that tensor's asymmetry, from 0 to 1, and near 1 the sign of C_Q means little. Q is 2.85783 for ²H, −25.58 for ¹⁷O, 772 for ¹¹⁵In, 107 for ⁷¹Ga and 122 for ⁶⁷Zn, in mb (Pyykkö, Mol. Phys. 116, 1328, 2018), the last good to 8%. The cores are frozen, so their polarisation is left out. The atoms described are any H, any hydroxyl's O, the nearest metal to any H on metal and, where electrons are trapped, the nearby metal or pair of metals whose spheres gain most s electrons in r²SCAN. Beside an H, those must also match the metals that hold the electrons in our DFT code. If that leaves no O or no metal, the most changed one is added, which is that within 4 Å whose 1s level the defect moves most, up or down. In, Ga and Zn count as bonded to O within 2.65, 2.35 and 2.5 Å, and to H within 2.45, 2.2 and 2.25, and H to O within 1.3.", "film's_making": "The film is modelled by 7 cubic, periodic and stoichiometric cells of 156 atoms, with no surface and no hydrogen of their own. A learned potential cooled each from a melt, at 10 K/ps from 1,900 to 700 K, at no pressure. 1 more of this film's cells was dropped for beginning to crystallise. r²SCAN relaxed the cells to zero pressure, though a cube keeps a shear stress of about 1 GPa, and aged them: it put a vacancy (neutral, and +2) or a proton at each O, or a hydride beside each metal atom, relaxed, undid that and relaxed again, and kept any form that was over 0.04 eV lower with no O–O or metal–metal bond. A wider search can still find lower ones. A sputtered or ALD film isn't made so, and its structure may differ.", "known_errors": "Against PySCF's r²SCAN with all electrons in 11 small molecules, the gradients at In, Ga and Zn were on average 10 to 12% too small with the usual potentials, and 2 to 4% with semicore ones, which free the next s and p shells. With either they were about 4% too small at O, and 3% too large at H. In four cells of amorphous InGaZnO₄, semicore potentials raised In's by 10%, Ga's by 9% and Zn's by 4%. No value here is corrected for that. In five defects' cells with the usual potentials, a cutoff of 600 eV or four k-points moved an element's in r²SCAN by under 1% on average. No larger cell was tried, and no second code has repeated a film.", "lab_check": "Against seven measured couplings of Zn, Ga and O in crystalline oxides and hydroxides, r²SCAN's median miss was 20%, which misses our bar of 15%, LAK's 20% and HSE06's 18%. r²SCAN's were 20 to 26% too small at three Ga, 43% at the one Zn, and up to 17% too large at three O. With semicore potentials, which we tried afterwards, its median miss was 18%. We found none at In or H, or in a film.", "series": "Quadrupole couplings: added H atoms in amorphous In–Zn oxide (In:Zn = 1:2)", "cell": {"name": "cell 1, site 131", "atoms_with_no_defect": "In24 Zn48 O84", "side_Å": 12.46, "film's_density_g/cm³": 6.17}, "charge": "+1", "hydrogen_is": "a hydroxyl", "atoms_within_4_Å_of_the_defect_or_described_below,_by_their_numbers_in_this_cell,_xyz_in_Å": "H 156: 0.00 0.00 0.00; O 109: 0.21 -0.24 -0.93; O 103: -0.21 0.05 1.85; Zn 62: 0.62 1.54 -1.83; In 3: -0.10 -2.09 1.41; O 94: -1.97 -1.70 0.33; O 150: 0.45 2.60 -0.15; In 8: -1.47 -1.29 -1.81; In 18: -0.68 2.12 1.55; In 12: 2.29 -1.03 -1.17; O 77: 1.33 -2.66 -0.06; O 131: -2.63 0.56 -1.47; Zn 69: -3.08 -0.07 0.51; O 106: 2.54 1.11 -1.54; Zn 29: 1.68 0.18 2.71; O 128: -2.72 1.80 1.02; Zn 44: 2.60 2.36 0.02; O 155: 2.56 1.71 1.91; O 145: 1.48 -1.79 2.84; Zn 67: -1.60 -0.29 3.40; O 105: -0.40 1.62 -3.39; O 91: -0.25 -2.87 -2.54; O 122: 3.75 -1.14 0.32", "nuclei": [{"nucleus": "²H of atom 156", "is": "a hydroxyl's H", "neighbours_(and_how_many_O_each_metal_has)": "nearest O at 0.979 and 1.86 Å; its O has Zn at 2.04 Å (4 O), In at 2.17 Å (6 O), In at 2.24 Å (5 O)", "C_Q_MHz": {"r²SCAN": 0.245, "LAK": 0.243, "HSE06": 0.246}, "η": {"r²SCAN": 0.02, "LAK": 0.03, "HSE06": 0.02}}, {"nucleus": "¹⁷O of atom 109", "is": "a hydroxyl's O", "neighbours_(and_how_many_O_each_metal_has)": "Zn at 2.04 Å (4 O), In at 2.17 Å (6 O), In at 2.24 Å (5 O); H at 0.979 Å", "from_the_defect_Å": 0.98, "in_the_perfect_film": "Zn at 1.97 Å (4 O), In at 2.10 Å (6 O), In at 2.14 Å (5 O), In at 2.40 Å (6 O)", "moved_from_there_Å": 0.27, "in_the_perfect_film_in_r²SCAN": {"C_Q_MHz": 2.83, "η": 0.49}, "C_Q_MHz": {"r²SCAN": -5.81, "LAK": -6.15, "HSE06": -5.79}, "η": {"r²SCAN": 0.36, "LAK": 0.33, "HSE06": 0.39}}, {"nucleus": "¹¹⁵In of atom 12", "is": "the most changed metal within 4 Å", "neighbours": "O at 2.04, 2.08, 2.19, 2.19 and 2.24 Å; nearest metal Zn at 3.03 Å", "from_the_defect_Å": 2.77, "in_the_perfect_film": "O at 2.05, 2.09, 2.14, 2.20 and 2.21 Å; nearest metal Zn at 3.00 Å", "moved_from_there_Å": 0.02, "in_the_perfect_film_in_r²SCAN": {"C_Q_MHz": -194, "η": 0.37}, "C_Q_MHz": {"r²SCAN": -275, "LAK": -274, "HSE06": -292}, "η": {"r²SCAN": 0.72, "LAK": 0.73, "HSE06": 0.71}}], "other_atoms_within_4_Å": {"columns": "the atom (and its neighbours), its distance from the defect in Å, C_Q in MHz in the perfect film in r²SCAN, the same here in r²SCAN, LAK and HSE06, and η here in r²SCAN", "rows": ["O 103 (In2Zn2) 1.86 -3.50 -3.12 -2.96 -3.33 0.30", "Zn 62 (4 O) 2.47 -18.1 -24.6 -25.0 -25.9 0.47", "In 3 (5 O, was 6 O) 2.52 -147 145 144 155 0.60", "O 94 (In3Zn) 2.63 2.43 -2.30 -2.19 -2.36 0.91", "O 150 (InZn3) 2.64 -2.31 -2.75 -2.55 -2.96 0.61", "In 8 (6 O) 2.66 -151 -115 -114 -122 0.61", "In 18 (5 O) 2.71 -151 213 210 224 0.48", "O 77 (In3Zn) 2.97 2.29 2.58 2.42 2.73 0.47", "O 131 (In2Zn3) 3.07 2.46 2.67 2.51 2.83 0.60", "Zn 69 (4 O) 3.12 21.8 21.4 22.0 21.9 0.57", "O 106 (InZn3) 3.17 2.40 2.03 1.84 2.15 0.76", "Zn 29 (4 O) 3.19 32.0 36.0 36.8 36.3 0.35", "O 128 (In2Zn2) 3.41 -1.79 -1.91 -1.88 -1.93 0.34", "Zn 44 (5 O) 3.51 8.0 7.6 7.9 8.0 0.53", "O 155 (InZn3) 3.62 -4.28 -4.36 -4.13 -4.61 0.56", "O 145 (In2Zn2) 3.67 3.31 2.89 2.67 3.04 0.41", "Zn 67 (4 O) 3.77 -17.1 -19.7 -20.1 -20.3 0.33", "O 105 (In2Zn) 3.78 4.82 4.54 4.18 4.83 0.38", "O 91 (In3Zn) 3.84 1.66 1.61 1.48 1.73 0.21", "O 122 (In2Zn2) 3.93 2.38 -1.97 -1.80 -2.10 0.75"]}, "run_times": ["r²SCAN ground state, with core levels and field gradients, in VASP, 2 runs (156 to 157 atoms): 585 to 709 s each on 16 vCPUs (AMD EPYC).", "LAK ground state, with core levels and field gradients, in VASP (157 atoms): 856 s on 16 vCPUs (AMD EPYC).", "HSE06 ground state, with core levels and field gradients, in VASP (157 atoms): 2,240 s on 16 vCPUs (Intel Xeon)."]}